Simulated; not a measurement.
{"material": "amorphous SiO₂/largely crystalline HfO₂ with an oxide layer of 75% W and 25% Pb", "family": "dipole layers between amorphous silica and largely crystalline hafnia", "design": {"dopant": "Pb", "codopant": "W", "share": 75}, "added_cations_1e14_per_cm2": {"Pb": 1.81, "W": 5.44}, "method": "Learned potentials made this structure. NEP89 quenched the two films, and PET-MAD relaxed them, and then, with every mass set to 25 u, melted the middle of the stack at 5000 K, held it at 3200 K for 4.5 ps, cooled it to 1400 K in 9 ps and then to 100 K, and relaxed it. r²SCAN at 500 eV (PAW, Γ point, dipole correction) then relaxed it for up to 12 steps, towards 0.12 eV/Å. Atoms tagged 0 stayed where the potentials put them, and those tagged 2 moved as one body. The undoped stacks' and crystalline oxides' values were calculated beforehand in the DFT code, with the same PAW files. A threshold shift is the vacuum step of a blank, which is the same stack with a layer of HfO₂, less this stack's.", "check_against_measurements": "This method missed its check: for six elements, differences between mean shifts were 0.32 V off, where 0.25 was allowed and predicting no change gives 0.44. That supports a large change's direction, and not its size. The other quantities are unchecked. No measured shift was compared for Pb. No measured shift was compared for W.", "limits": "There is no silicon channel, gate metal or fixed charge, and the layer was put at the interface by hand. The potentials have no explicit long-range electrostatics. PET-MAD's energies favour large dipoles more than r²SCAN's do, so it probably exaggerates differences between layers. The slab's free faces can set its gap. The melt's height is fixed by an assumed volume for each oxide, which the added thickness mostly repeats.", "note": "This is one small glass. Its step scatters from glass to glass by 0.6 to 1.2 V, depending on the layer, so only the mean of many is a prediction. A state's shares are as the DFT code divides it among the atoms, and another division would give other shares.", "zero_of_the_shifts": "The blank only adds HfO₂ to HfO₂, which should shift nothing, yet its vacuum step lies 0.26 ± 0.05 V from that of the stack with no layer, for an unknown cause. So the zero of these shifts is unsure by about that much, and those from the blank were mostly more negative than the measured ones.", "threshold_shift_of_all_cells_V": {"mean": -0.523, "standard_error": 0.065, "cells": 128, "mean_from_the_stack_with_no_layer": -0.258}, "r2SCAN": {"vacuum_step_hafnia_less_silica_eV": -1.929, "slab_gap_eV": 2.967, "highest_filled_state_shares": {"O": 0.88, "Si": 0.03, "Hf": 0.0, "W": 0.01, "Pb": 0.08}, "lowest_empty_state_shares": {"O": 0.37, "Si": 0.0, "Hf": 0.05, "W": 0.58, "Pb": 0.0}, "threshold_shift_V": 0.345, "largest_force_left_eV_per_angstrom": 0.354, "dopants": {"Pb": {"effective_coordination_number": 3.4, "oxygen_bond_angstrom": 2.381, "share_of_its_oxygens_on_Si": 0.11, "share_of_its_oxygens_on_Hf": 0.11}, "W": {"effective_coordination_number": 4.37, "oxygen_bond_angstrom": 1.838, "share_of_its_oxygens_on_Si": 0.04, "share_of_its_oxygens_on_Hf": 0.56}}, "Si_O_Si_bridges": 47, "oxygens_on_one_Si": 2, "O_O_bonds": 0}, "structure_from_the_learned_potentials": {"cell_angstrom": [10.5, 10.5, 31.0], "elements": "O O Si O O O O Si O O O Si O O O Si O Si Si O O O O O O O Si O Si Si O O O Si O O Si O Si O Si O O O O Si O O Si O Si O O O O Si O O Si O O Si Si O O Si Si O Si Si O O O Hf O Hf O Hf Hf Hf Hf Hf O O O O O Hf O O O O O O O Hf O Hf O Hf O Hf O O Hf O Hf O Hf O O O Hf O O O O Hf O O O O O Hf O Hf Hf O O O Hf O Hf O O O O Hf O Hf O O O O O O O O O O W O O O O O W W O O O W W W O Pb O O O Pb O O", "tags": "0111011001111001111101001101100101010000011001100000110001111011000011011112221212222212111212112221222111221211112221221212112112111111222221211111111111111111111111111111", "positions_angstrom": [[8.967, 6.445, 8.501], [9.982, 0.135, 13.024], [2.312, 2.853, 11.853], [5.055, 6.634, 10.165], [9.405, 0.626, 8.387], [8.244, 6.19, 12.753], [9.28, 4.972, 10.637], [9.169, 3.607, 6.632], [5.308, 5.463, 5.673], [5.513, 2.971, 13.237], [8.104, 8.915, 12.9], [7.578, 7.551, 12.206], [3.479, 7.741, 11.93], [7.286, 8.563, 8.265], [1.901, 3.538, 7.914], [0.813, 0.381, 12.143], [8.437, 0.072, 10.857], [2.033, 4.368, 9.283], [9.634, 10.347, 9.772], [2.825, 9.459, 9.995], [4.008, 9.13, 7.754], [3.622, 4.701, 9.446], [6.119, 5.39, 8.106], [0.86, 5.498, 9.174], [4.611, 10.187, 11.701], [7.535, 1.114, 13.12], [3.455, 10.267, 8.749], [7.82, 3.599, 12.201], [3.245, 9.288, 11.555], [6.698, 5.622, 6.554], [3.082, 10.198, 5.592], [0.465, 0.339, 10.554], [2.336, 0.606, 7.925], [8.452, 10.428, 12.488], [7.866, 4.524, 6.207], [1.213, 1.895, 12.57], [9.377, 0.523, 6.76], [7.292, 7.122, 6.198], [1.704, 3.716, 6.311], [3.676, 7.601, 5.458], [1.979, 0.696, 6.33], [2.024, 9.866, 12.451], [5.996, 7.604, 12.471], [3.804, 6.419, 7.638], [4.608, 0.813, 9.272], [4.393, 4.133, 13.492], [6.176, 1.831, 11.042], [8.884, 2.026, 6.308], [8.414, 7.812, 9.175], [9.402, 3.874, 8.217], [4.685, 5.792, 8.829], [0.396, 0.261, 6.183], [1.599, 3.534, 10.589], [2.872, 3.841, 12.973], [2.661, 4.949, 5.748], [9.754, 5.168, 9.122], [0.123, 4.007, 5.95], [10.167, 4.397, 13.116], [6.789, 2.411, 12.431], [4.773, 5.411, 12.581], [7.783, 7.559, 10.611], [7.172, 8.71, 6.631], [8.924, 4.801, 12.208], [3.519, 1.978, 11.286], [8.358, 9.813, 6.262], [4.127, 9.036, 6.137], [3.829, 6.07, 6.055], [2.122, 2.226, 5.755], [4.793, 6.802, 11.776], [4.775, 1.083, 10.856], [5.762, 9.239, 5.965], [9.708, 8.779, 9.375], [8.352, 0.419, 17.025], [7.193, 3.349, 20.132], [3.841, 1.775, 21.651], [3.817, 9.447, 24.007], [0.315, 5.566, 25.487], [2.064, 1.611, 25.11], [3.803, 8.526, 20.158], [7.312, 4.203, 24.017], [3.864, 3.235, 20.13], [2.065, 6.863, 25.115], [9.055, 5.614, 23.535], [7.317, 8.011, 25.542], [9.053, 0.363, 23.524], [0.315, 8.009, 25.538], [3.802, 7.024, 21.663], [0.314, 4.2, 24.012], [8.689, 9.941, 19.818], [4.333, 4.166, 15.104], [7.362, 9.718, 21.88], [5.568, 8.333, 23.726], [1.155, 5.769, 16.187], [2.064, 5.612, 23.532], [7.236, 4.534, 21.895], [0.293, 8.453, 20.264], [7.312, 2.758, 25.54], [7.314, 9.449, 24.007], [9.061, 3.087, 23.723], [9.014, 5.903, 21.443], [9.064, 8.333, 23.723], [0.314, 9.448, 24.009], [7.309, 0.316, 25.481], [0.435, 4.467, 21.822], [5.603, 0.663, 21.402], [0.246, 9.737, 21.816], [9.06, 1.612, 25.109], [5.563, 3.086, 23.726], [2.063, 0.775, 21.428], [5.566, 5.615, 23.534], [5.546, 2.052, 19.85], [0.916, 7.334, 13.784], [0.351, 3.336, 20.122], [8.029, 3.565, 15.315], [3.816, 0.313, 25.48], [2.066, 3.084, 23.72], [0.315, 2.756, 25.533], [9.03, 0.64, 21.464], [5.562, 0.364, 23.522], [3.815, 8.008, 25.538], [9.01, 4.417, 20.089], [2.065, 8.334, 23.723], [7.231, 7.039, 21.499], [5.566, 6.862, 25.12], [5.569, 4.572, 19.904], [2.086, 9.995, 17.706], [5.562, 1.609, 25.11], [0.289, 6.953, 21.712], [0.239, 1.786, 21.625], [0.306, 0.316, 25.48], [5.502, 5.889, 21.428], [0.081, 9.236, 18.298], [2.075, 5.939, 21.431], [6.262, 5.273, 16.769], [2.031, 9.997, 19.844], [7.407, 1.826, 21.514], [7.311, 5.566, 25.497], [9.063, 6.864, 25.119], [3.811, 2.756, 25.54], [3.815, 4.2, 24.014], [2.062, 0.361, 23.527], [3.794, 4.469, 21.837], [3.814, 5.566, 25.489], [3.376, 1.586, 14.534], [3.493, 7.08, 14.91], [3.12, 6.191, 17.699], [3.679, 8.893, 18.155], [2.203, 4.728, 19.777], [1.633, 8.872, 16.101], [3.235, 1.018, 17.114], [6.789, 3.626, 16.552], [0.539, 1.054, 17.444], [3.809, 9.771, 21.805], [0.475, 4.156, 18.193], [5.736, 9.747, 19.978], [5.538, 2.283, 16.348], [2.13, 4.695, 17.625], [7.18, 8.419, 20.018], [5.508, 7.334, 19.86], [9.381, 1.792, 19.5], [2.065, 2.194, 19.929], [3.644, 2.416, 15.993], [1.769, 7.246, 15.254], [9.565, 0.378, 18.213], [3.582, 3.546, 17.993], [4.992, 7.346, 16.821], [7.301, 8.249, 18.315], [2.004, 7.457, 19.971], [7.565, 3.228, 18.099], [10.324, 2.979, 14.698], [2.047, 3.431, 16.117], [9.02, 7.472, 20.049]]}, "structure_after_r2SCAN": {"cell_angstrom": [10.5, 10.5, 31.0], "elements": "O O Si O O O O Si O O O Si O O O Si O Si Si O O O O O O O Si O Si Si O O O Si O O Si O Si O Si O O O O Si O O Si O Si O O O O Si O O Si O O Si Si O O Si Si O Si Si O O O Hf O Hf O Hf Hf Hf Hf Hf O O O O O Hf O O O O O O O Hf O Hf O Hf O Hf O O Hf O Hf O Hf O O O Hf O O O O Hf O O O O O Hf O Hf Hf O O O Hf O Hf O O O O Hf O Hf O O O O O O O O O O W O O O O O W W O O O W W W O Pb O O O Pb O O", "tags": "0111011001111001111101001101100101010000011001100000110001111011000011011112221212222212111212112221222111221211112221221212112112111111222221211111111111111111111111111111", "positions_angstrom": [[8.967, 6.445, 8.501], [9.988, 0.133, 13.03], [2.333, 2.87, 11.885], [5.048, 6.637, 10.166], [9.405, 0.626, 8.387], [8.178, 6.172, 12.748], [9.272, 4.972, 10.634], [9.169, 3.607, 6.632], [5.308, 5.463, 5.673], [5.537, 2.97, 13.219], [8.109, 8.907, 12.924], [7.569, 7.561, 12.202], [3.474, 7.756, 11.939], [7.286, 8.563, 8.265], [1.901, 3.538, 7.914], [0.814, 0.406, 12.151], [8.443, 0.06, 10.867], [2.035, 4.368, 9.286], [9.64, 10.349, 9.773], [2.822, 9.467, 9.999], [4.008, 9.13, 7.754], [3.625, 4.701, 9.443], [6.119, 5.39, 8.106], [0.86, 5.498, 9.174], [4.595, 10.212, 11.71], [7.528, 1.092, 13.129], [3.455, 10.267, 8.749], [7.863, 3.562, 12.212], [3.235, 9.305, 11.558], [6.698, 5.622, 6.554], [3.082, 10.198, 5.592], [0.463, 0.352, 10.561], [2.336, 0.606, 7.925], [8.467, 10.419, 12.494], [7.866, 4.524, 6.207], [1.242, 1.903, 12.577], [9.377, 0.523, 6.76], [7.292, 7.122, 6.198], [1.704, 3.716, 6.311], [3.676, 7.601, 5.458], [1.979, 0.696, 6.33], [2.013, 9.868, 12.463], [5.985, 7.642, 12.45], [3.804, 6.419, 7.638], [4.608, 0.813, 9.272], [4.442, 4.136, 13.484], [6.195, 1.824, 11.032], [8.884, 2.026, 6.308], [8.414, 7.812, 9.175], [9.402, 3.874, 8.217], [4.685, 5.792, 8.829], [0.396, 0.261, 6.183], [1.625, 3.58, 10.632], [2.915, 3.834, 13.034], [2.661, 4.949, 5.748], [9.754, 5.168, 9.122], [0.123, 4.007, 5.95], [10.153, 4.48, 13.132], [6.811, 2.388, 12.421], [4.788, 5.44, 12.604], [7.792, 7.567, 10.616], [7.172, 8.71, 6.631], [8.909, 4.814, 12.193], [3.558, 2.035, 11.287], [8.358, 9.813, 6.262], [4.127, 9.036, 6.137], [3.829, 6.07, 6.055], [2.122, 2.226, 5.755], [4.787, 6.822, 11.769], [4.779, 1.098, 10.851], [5.762, 9.239, 5.965], [9.71, 8.779, 9.377], [7.834, 0.556, 16.912], [6.666, 3.555, 19.972], [3.329, 1.963, 21.582], [3.3, 9.673, 23.909], [-0.201, 5.791, 25.388], [1.548, 1.836, 25.012], [3.286, 8.698, 20.08], [6.796, 4.429, 23.919], [3.348, 3.406, 20.082], [1.549, 7.088, 25.017], [8.539, 5.839, 23.437], [6.801, 8.236, 25.443], [8.536, 0.588, 23.425], [-0.202, 8.234, 25.439], [3.276, 7.217, 21.566], [-0.202, 4.425, 23.914], [8.194, 10.125, 19.714], [4.476, 4.197, 15.129], [6.857, 9.928, 21.782], [5.051, 8.558, 23.628], [0.618, 5.646, 15.924], [1.547, 5.838, 23.433], [6.737, 4.747, 21.777], [-0.218, 8.626, 20.194], [6.796, 2.984, 25.441], [6.798, 9.674, 23.909], [8.545, 3.312, 23.625], [8.51, 6.072, 21.336], [8.548, 8.558, 23.625], [-0.203, 9.674, 23.91], [6.793, 0.542, 25.383], [-0.081, 4.661, 21.708], [5.106, 0.863, 21.302], [-0.26, 9.941, 21.724], [8.544, 1.838, 25.011], [5.047, 3.312, 23.627], [1.552, 0.944, 21.32], [5.05, 5.84, 23.435], [5.026, 2.238, 19.772], [0.527, 7.383, 13.626], [-0.151, 3.503, 19.994], [7.516, 3.996, 15.271], [3.3, 0.539, 25.382], [1.55, 3.309, 23.622], [-0.201, 2.982, 25.434], [8.522, 0.844, 21.355], [5.046, 0.589, 23.423], [3.299, 8.233, 25.439], [8.528, 4.601, 19.959], [1.549, 8.559, 23.625], [6.713, 7.249, 21.408], [5.05, 7.088, 25.021], [5.031, 4.764, 19.823], [1.524, 9.997, 17.595], [5.046, 1.834, 25.012], [-0.222, 7.145, 21.628], [-0.277, 1.99, 21.502], [-0.21, 0.541, 25.382], [4.984, 6.081, 21.332], [-0.458, 9.343, 18.207], [1.554, 6.109, 21.313], [5.859, 5.73, 16.792], [1.504, 10.14, 19.738], [6.918, 2.031, 21.373], [6.795, 5.792, 25.399], [8.547, 7.089, 25.021], [3.295, 2.981, 25.441], [3.298, 4.425, 23.916], [1.545, 0.586, 23.429], [3.27, 4.676, 21.754], [3.298, 5.791, 25.391], [3.411, 1.56, 14.54], [3.04, 7.013, 14.789], [2.557, 6.294, 17.473], [3.164, 8.99, 18.074], [1.679, 4.875, 19.658], [1.159, 8.767, 16.042], [2.721, 1.024, 17.043], [6.188, 4.046, 16.387], [0.052, 1.098, 17.272], [3.287, 9.972, 21.706], [0.087, 4.106, 17.964], [5.23, 9.931, 19.888], [5.201, 2.366, 16.542], [1.731, 4.722, 17.44], [6.666, 8.591, 19.932], [4.99, 7.515, 19.771], [8.895, 1.97, 19.327], [1.568, 2.346, 19.839], [3.426, 2.34, 16.048], [1.319, 7.188, 15.116], [9.057, 0.522, 18.088], [3.162, 3.624, 17.941], [4.558, 7.667, 16.621], [6.784, 8.4, 18.234], [1.481, 7.609, 19.861], [6.948, 3.56, 17.963], [10.022, 3.4, 14.942], [1.959, 3.577, 15.872], [8.503, 7.649, 19.968]]}, "run_times": ["melt and quench of 2 cells with the learned potential PET-MAD, 64 runs (172 atoms): 2,232 to 5,396 s each on 4 vCPUs (AMD EPYC, Intel Xeon).", "r²SCAN relaxation, 128 runs (172 atoms): 120 to 1,000 s each on 16 vCPUs (AMD EPYC, Intel Xeon).", "HSE06 single point, 4 runs (172 atoms): 479 to 562 s each on 16 vCPUs (AMD EPYC)."]}